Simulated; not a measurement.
{"material": "amorphous SiO₂/largely crystalline HfO₂ with an oxide layer of 75% Ga and 25% C", "family": "dipole layers between amorphous silica and largely crystalline hafnia", "design": {"dopant": "C", "codopant": "Ga", "share": 75}, "added_cations_1e14_per_cm2": {"C": 1.81, "Ga": 5.44}, "method": "Learned potentials made this structure. NEP89 quenched the two films, and PET-MAD relaxed them, and then, with every mass set to 25 u, melted the middle of the stack at 5000 K, held it at 3200 K for 4.5 ps, cooled it to 1400 K in 9 ps and then to 100 K, and relaxed it. r²SCAN at 500 eV (PAW, Γ point, dipole correction) then relaxed it for up to 12 steps, towards 0.12 eV/Å. Atoms tagged 0 stayed where the potentials put them, and those tagged 2 moved as one body. The undoped stacks' and crystalline oxides' values were calculated beforehand in the DFT code, with the same PAW files. A threshold shift is the vacuum step of a blank, which is the same stack with a layer of HfO₂, less this stack's. In trials with C alone, no chain of bonds joined the silica to the hafnia in 12 of 16 cells. The shift of such a cell is that of two separate faces with the oxide between them, and not of a bonded gate stack. About half of the carbon was free CO₂.", "check_against_measurements": "This method missed its check: for six elements, differences between mean shifts were 0.32 V off, where 0.25 was allowed and predicting no change gives 0.44. That supports a large change's direction, and not its size. The other quantities are unchecked. No measured shift was compared for C. No measured shift was compared for Ga.", "limits": "There is no silicon channel, gate metal or fixed charge, and the layer was put at the interface by hand. The potentials have no explicit long-range electrostatics. PET-MAD's energies favour large dipoles more than r²SCAN's do, so it probably exaggerates differences between layers. The slab's free faces can set its gap. The melt's height is fixed by an assumed volume for each oxide, which the added thickness mostly repeats.", "note": "This is one small glass. Its step scatters from glass to glass by 0.6 to 1.2 V, depending on the layer, so only the mean of many is a prediction. A state's shares are as the DFT code divides it among the atoms, and another division would give other shares.", "zero_of_the_shifts": "The blank only adds HfO₂ to HfO₂, which should shift nothing, yet its vacuum step lies 0.26 ± 0.05 V from that of the stack with no layer, for an unknown cause. So the zero of these shifts is unsure by about that much, and those from the blank were mostly more negative than the measured ones.", "threshold_shift_of_all_cells_V": {"mean": 0.051, "standard_error": 0.082, "cells": 126, "mean_from_the_stack_with_no_layer": 0.314}, "r2SCAN": {"vacuum_step_hafnia_less_silica_eV": -1.853, "slab_gap_eV": 3.562, "highest_filled_state_shares": {"O": 0.94, "Si": 0.06, "Hf": 0.0, "C": 0.0, "Ga": 0.0}, "lowest_empty_state_shares": {"O": 0.52, "Si": 0.0, "Hf": 0.23, "C": 0.01, "Ga": 0.24}, "threshold_shift_V": 0.878, "largest_force_left_eV_per_angstrom": 0.112, "dopants": {"C": {"effective_coordination_number": 2.98, "oxygen_bond_angstrom": 1.279, "share_of_its_oxygens_on_Si": 0.17, "share_of_its_oxygens_on_Hf": 0.67}, "Ga": {"effective_coordination_number": 4.48, "oxygen_bond_angstrom": 1.897, "share_of_its_oxygens_on_Si": 0.09, "share_of_its_oxygens_on_Hf": 0.91}}, "Si_O_Si_bridges": 47, "oxygens_on_one_Si": 3, "O_O_bonds": 0}, "structure_from_the_learned_potentials": {"cell_angstrom": [10.5, 10.5, 29.0], "elements": "O O O O O O Si O Si Si Si O O O O O Si Si Si O O O O O O Si Si Si O O O Si O O O O Si O O O O Si O O O O Si Si O O Si Si O O Si O O O O O Si Si Si Si O O O Si O O O Si O O Hf O O Hf O Hf O O O Hf O Hf O O O O Hf O Hf Hf Hf Hf O O O O O O Hf O O O Hf O Hf O O O O Hf O O Hf Hf O O O Hf O O Hf O Hf O O O Hf Hf O O O Hf Hf O O O O Hf O O O O C Ga O O O Ga O O O O O O Ga C Ga O O Ga Ga", "tags": "101110011011010001010010011000100001011110010000100011110011111001010101211122122221221112212111211211222111121122221212211221122111221221112221111111111111111111111", "positions_angstrom": [[7.738, 2.609, 9.754], [5.072, 6.774, 6.449], [5.935, 5.592, 9.482], [7.909, 4.309, 11.656], [0.928, 8.166, 11.954], [7.881, 7.636, 6.112], [1.552, 8.604, 6.455], [5.751, 7.893, 10.809], [4.417, 5.05, 9.644], [4.148, 9.952, 6.287], [8.047, 0.055, 11.584], [3.878, 5.777, 11.032], [2.979, 3.093, 6.357], [4.079, 1.331, 12.805], [3.766, 5.393, 8.179], [9.77, 1.144, 8.544], [4.413, 2.364, 6.588], [5.561, 8.693, 12.198], [8.202, 1.289, 8.948], [4.261, 3.517, 9.973], [1.189, 4.68, 7.938], [5.832, 3.13, 6.28], [1.645, 0.09, 12.261], [2.469, 7.542, 7.319], [9.342, 5.638, 5.391], [0.808, 6.612, 11.578], [3.158, 10.472, 12.814], [9.357, 4.074, 5.838], [6.7, 7.83, 8.304], [0.802, 9.751, 7.318], [1.079, 6.488, 9.96], [0.252, 5.694, 8.799], [4.373, 0.968, 5.74], [9.897, 6.681, 7.799], [2.63, 5.498, 5.856], [8.034, 6.734, 10.365], [3.447, 0.871, 8.741], [6.044, 10.325, 15.034], [0.649, 9.868, 9.916], [5.8, 2.679, 11.691], [9.857, 6.032, 11.983], [7.42, 2.819, 6.56], [1.883, 1.278, 8.558], [3.143, 3.434, 12.128], [0.444, 3.66, 5.75], [4.423, 2.023, 8.176], [1.805, 4.212, 6.482], [0.62, 0.262, 8.558], [6.783, 9.79, 12.228], [3.784, 10.035, 7.88], [9.432, 7.019, 6.259], [6.34, 7.835, 6.726], [4.045, 9.304, 12.139], [9.68, 4.815, 9.67], [6.592, 7.047, 9.725], [1.808, 5.758, 12.508], [8.34, 2.939, 5.152], [7.462, 1.465, 7.493], [5.604, 7.843, 13.58], [3.762, 1.063, 10.364], [4.211, 2.438, 11.272], [8.818, 5.421, 10.909], [3.216, 5.024, 12.309], [3.541, 6.37, 6.904], [8.438, 3.956, 7.236], [7.852, 0.045, 9.943], [2.795, 9.296, 5.582], [7.347, 2.826, 11.314], [5.598, 9.187, 6.162], [9.498, 9.936, 11.969], [0.24, 7.899, 5.715], [0.532, 9.662, 11.513], [7.809, 3.093, 21.83], [4.008, 6.55, 18.279], [2.449, 6.561, 19.754], [6.141, 3.451, 18.891], [7.808, 10.094, 21.831], [3.97, 1.339, 22.327], [0.811, 3.318, 18.096], [1.305, 6.588, 23.422], [7.852, 1.341, 23.787], [10.337, 6.59, 22.028], [10.336, 3.09, 22.03], [4.957, 1.438, 18.436], [2.6, 4.839, 23.798], [1.305, 3.088, 23.423], [1.228, 1.175, 19.422], [9.148, 10.093, 18.025], [6.497, 10.11, 17.912], [7.852, 4.841, 23.785], [6.559, 3.088, 23.417], [3.753, 8.219, 20.168], [9.222, 4.839, 22.315], [2.276, 3.045, 19.689], [4.756, 4.691, 18.04], [7.766, 10.076, 19.652], [0.159, 1.339, 23.843], [6.737, 4.846, 16.766], [10.347, 8.169, 16.239], [5.413, 1.338, 23.848], [8.744, 3.286, 18.461], [4.122, 5.052, 15.998], [1.305, 10.088, 23.423], [0.158, 4.84, 23.844], [2.559, 6.592, 21.841], [3.676, 1.509, 20.188], [10.216, 4.881, 18.766], [8.862, 5.128, 20.242], [7.6, 0.14, 16.343], [10.335, 10.088, 22.032], [0.992, 0.821, 16.4], [4.096, 10.128, 18.682], [5.083, 10.089, 22.035], [6.559, 6.588, 23.416], [2.6, 1.342, 23.8], [5.412, 8.338, 23.848], [4.696, 1.345, 14.924], [9.222, 1.339, 22.315], [3.907, 8.763, 16.423], [2.557, 3.093, 21.84], [7.81, 6.593, 21.83], [10.491, 8.297, 18.394], [6.611, 8.04, 19.508], [2.6, 8.341, 23.797], [3.972, 8.338, 22.326], [3.787, 1.052, 16.609], [2.403, 10.008, 19.753], [5.412, 4.838, 23.848], [7.851, 8.34, 23.785], [8.954, 1.259, 20.175], [4.98, 8.365, 18.287], [10.4, 1.482, 17.79], [0.158, 8.338, 23.845], [5.083, 3.089, 22.035], [1.657, 9.355, 17.894], [6.559, 10.088, 23.417], [9.223, 8.339, 22.315], [1.211, 8.317, 20.055], [6.208, 7.676, 16.637], [9.105, 8.393, 20.117], [5.084, 6.588, 22.034], [3.97, 4.838, 22.327], [2.557, 10.095, 21.841], [1.166, 4.796, 20.147], [8.78, 6.591, 18.108], [0.931, 6.477, 18.275], [9.254, 8.112, 15.612], [2.501, 10.167, 16.358], [8.723, 6.963, 15.3], [8.084, 1.601, 12.118], [3.164, 10.357, 14.462], [5.26, 8.52, 15.208], [6.451, 1.16, 19.855], [4.651, 3.375, 14.64], [3.73, 4.792, 20.054], [8.71, 1.803, 16.424], [3.616, 3.094, 18.112], [3.953, 5.325, 13.81], [7.981, 6.829, 19.911], [4.238, 4.561, 14.844], [7.466, 3.176, 17.111], [8.609, 9.187, 15.307], [6.16, 1.927, 16.603], [7.567, 6.468, 16.667], [7.608, 2.691, 19.957]]}, "structure_after_r2SCAN": {"cell_angstrom": [10.5, 10.5, 29.0], "elements": "O O O O O O Si O Si Si Si O O O O O Si Si Si O O O O O O Si Si Si O O O Si O O O O Si O O O O Si O O O O Si Si O O Si Si O O Si O O O O O Si Si Si Si O O O Si O O O Si O O Hf O O Hf O Hf O O O Hf O Hf O O O O Hf O Hf Hf Hf Hf O O O O O O Hf O O O Hf O Hf O O O O Hf O O Hf Hf O O O Hf O O Hf O Hf O O O Hf Hf O O O Hf Hf O O O O Hf O O O O C Ga O O O Ga O O O O O O Ga C Ga O O Ga Ga", "tags": "101110011011010001010010011000100001011110010000100011110011111001010101211122122221221112212111211211222111121122221212211221122111221221112221111111111111111111111", "positions_angstrom": [[7.741, 2.607, 9.754], [5.072, 6.774, 6.449], [5.981, 5.553, 9.444], [7.944, 4.297, 11.674], [0.928, 8.178, 11.961], [7.881, 7.636, 6.112], [1.552, 8.604, 6.455], [5.72, 7.874, 10.709], [4.456, 5.042, 9.604], [4.148, 9.952, 6.287], [8.052, 0.043, 11.548], [3.869, 5.791, 10.945], [2.979, 3.093, 6.357], [4.084, 1.36, 12.713], [3.766, 5.393, 8.179], [9.77, 1.144, 8.544], [4.413, 2.364, 6.588], [5.556, 8.685, 12.079], [8.202, 1.289, 8.948], [4.332, 3.512, 9.945], [1.189, 4.68, 7.938], [5.832, 3.13, 6.28], [1.645, 0.113, 12.199], [2.469, 7.542, 7.319], [9.342, 5.638, 5.391], [0.81, 6.627, 11.568], [3.176, 10.492, 12.688], [9.357, 4.074, 5.838], [6.7, 7.83, 8.304], [0.802, 9.751, 7.318], [1.07, 6.502, 9.953], [0.252, 5.694, 8.799], [4.373, 0.968, 5.74], [9.897, 6.681, 7.799], [2.63, 5.498, 5.856], [8.037, 6.728, 10.375], [3.447, 0.871, 8.741], [6.116, 10.334, 14.828], [0.642, 9.844, 9.895], [5.816, 2.704, 11.7], [9.866, 6.042, 11.985], [7.42, 2.819, 6.56], [1.883, 1.278, 8.558], [3.119, 3.45, 12.044], [0.444, 3.66, 5.75], [4.423, 2.023, 8.176], [1.805, 4.212, 6.482], [0.62, 0.262, 8.558], [6.781, 9.767, 12.146], [3.784, 10.035, 7.88], [9.432, 7.019, 6.259], [6.34, 7.835, 6.726], [4.057, 9.33, 12.006], [9.687, 4.812, 9.675], [6.612, 7.016, 9.693], [1.823, 5.768, 12.477], [8.34, 2.939, 5.152], [7.462, 1.465, 7.493], [5.609, 7.8, 13.425], [3.77, 1.069, 10.349], [4.229, 2.451, 11.243], [8.832, 5.42, 10.915], [3.221, 5.037, 12.218], [3.541, 6.37, 6.904], [8.438, 3.956, 7.236], [7.852, 0.035, 9.916], [2.795, 9.296, 5.582], [7.36, 2.829, 11.311], [5.598, 9.187, 6.162], [9.5, 9.938, 11.949], [0.24, 7.899, 5.715], [0.531, 9.663, 11.489], [7.948, 3.14, 21.528], [4.154, 6.592, 18.046], [2.569, 6.612, 19.458], [6.316, 3.506, 18.629], [7.947, 10.141, 21.529], [4.109, 1.386, 22.025], [0.958, 3.366, 17.798], [1.444, 6.635, 23.12], [7.991, 1.388, 23.485], [10.476, 6.637, 21.726], [10.475, 3.137, 21.728], [5.097, 1.474, 18.195], [2.738, 4.886, 23.496], [1.444, 3.135, 23.121], [1.368, 1.229, 19.133], [9.256, 10.116, 17.724], [6.617, 10.172, 17.658], [7.991, 4.887, 23.483], [6.698, 3.134, 23.115], [3.869, 8.26, 19.892], [9.361, 4.886, 22.013], [2.419, 3.1, 19.384], [4.924, 4.745, 17.809], [7.9, 10.11, 19.357], [0.298, 1.385, 23.541], [6.886, 4.888, 16.482], [10.471, 8.231, 15.931], [5.551, 1.384, 23.546], [8.897, 3.329, 18.148], [4.258, 5.138, 15.813], [1.444, 10.134, 23.121], [0.297, 4.886, 23.542], [2.697, 6.639, 21.539], [3.813, 1.586, 19.902], [10.369, 4.931, 18.454], [9.006, 5.175, 19.93], [7.724, 0.156, 16.072], [10.474, 10.135, 21.73], [1.088, 0.874, 16.15], [4.249, 10.173, 18.489], [5.222, 10.135, 21.733], [6.698, 6.634, 23.114], [2.738, 1.389, 23.498], [5.551, 8.384, 23.546], [4.787, 1.379, 14.764], [9.361, 1.386, 22.013], [4.027, 8.791, 16.252], [2.696, 3.14, 21.538], [7.948, 6.639, 21.528], [10.61, 8.33, 18.083], [6.76, 8.079, 19.24], [2.739, 8.388, 23.495], [4.11, 8.385, 22.024], [3.879, 1.061, 16.433], [2.513, 10.053, 19.47], [5.551, 4.885, 23.546], [7.99, 8.387, 23.483], [9.111, 1.302, 19.853], [5.106, 8.413, 18.049], [10.504, 1.548, 17.527], [0.297, 8.384, 23.543], [5.222, 3.135, 21.733], [1.78, 9.394, 17.624], [6.698, 10.134, 23.115], [9.362, 8.385, 22.013], [1.328, 8.35, 19.759], [6.373, 7.737, 16.404], [9.245, 8.428, 19.819], [5.222, 6.634, 21.732], [4.109, 4.885, 22.025], [2.696, 10.141, 21.539], [1.297, 4.847, 19.846], [8.919, 6.65, 17.8], [1.068, 6.523, 17.965], [9.379, 8.17, 15.3], [2.584, 10.2, 16.12], [8.853, 7.021, 14.989], [8.079, 1.583, 12.101], [3.238, 10.343, 14.32], [5.345, 8.542, 15.022], [6.601, 1.207, 19.602], [4.706, 3.41, 14.496], [3.868, 4.828, 19.784], [8.813, 1.828, 16.137], [3.78, 3.16, 17.828], [4.051, 5.357, 13.642], [8.127, 6.867, 19.608], [4.337, 4.61, 14.676], [7.602, 3.212, 16.8], [8.733, 9.243, 14.995], [6.276, 1.966, 16.329], [7.706, 6.506, 16.356], [7.766, 2.733, 19.655]]}, "run_times": ["melt and quench of 2 cells with the learned potential PET-MAD, 64 runs (165 atoms): 2,053 to 5,381 s each on 4 vCPUs (AMD EPYC, Intel Xeon).", "r²SCAN relaxation, 126 runs (165 atoms): 139 to 1,157 s each on 16 vCPUs (AMD EPYC, Intel Xeon).", "HSE06 single point, 4 runs (165 atoms): 400 to 751 s each on 16 vCPUs (AMD EPYC, Intel Xeon)."]}